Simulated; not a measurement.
{"formula": "PdPt2Sn4", "space_group": "C2/m", "property": "plasma frequency and Fermi velocity", "method": {"name": "r²SCAN", "program": "The DFT code and BoltzTraP2 26.3.1", "known_error": "In our tests on 28 metals, its plasma frequencies missed the measured ones by 13% in the median and were mostly too high, most of all in the magnets Fe and FeSn, at 1.7 and 2.6 times the measured."}, "notes": ["BoltzTraP2 interpolated the bands from 2020 irreducible k-points. The sums over the Fermi surface are at 300 K, without spin–orbit coupling. The plasma frequency is Drude's, unscreened. All electrons are taken to have one mean free path λ, which isn't calculated. Correlations that make electrons heavier are left out."], "caution": "The crystal's structure or ground state is in some doubt; see the notes after the results.", "structure": {"cell": {"a": 13.077, "b": 3.927, "c": 6.665, "beta": 118.17}, "sites": [["Pd", "2a", 0, 0, 0], ["Pt", "4i", 0.2514, 0, 0.2817], ["Sn", "4i", 0.1033, 0, 0.4652], ["Sn", "4i", 0.3643, 0, 0.033]], "relaxed_in": "r²SCAN", "starting_structure": "a calculated one from the Alexandria database"}, "values": {"plasma_frequency_eV": 5.35, "rms_fermi_velocity_1e5_m_per_s": 7.83, "resistivity_times_mean_free_path_1e-16_ohm_m2": 14.2, "lowest_plasma_frequency_eV": 4.05, "highest_plasma_frequency_eV": 6.23, "resistivity_times_mean_free_path_along_best_axis_1e-16_ohm_m2": 11.1, "resistivity_times_mean_free_path_along_worst_axis_1e-16_ohm_m2": 22.3}, "ground_state": {"method": "r²SCAN", "program": "dft", "energy_above_hull_meV_per_atom": 41, "magnetic_order": "none"}, "notes_on_the_results": {"notes": ["The plasma frequency is 6.23 eV along b, 5.54 at 19° from c and 4.05 at 19° from the normal to the bc plane, with a root mean square of 5.35. On their own k-mesh, these sums have 0.39 states per eV and atom at the Fermi level.", "The resistivity times λ is 11.1 × 10⁻¹⁶ Ω m² along b, 13.1 at 19° from c and 22.3 at 19° from the normal to the bc plane, with a harmonic mean of 14.2.", "The remaining notes are on the crystal's structure and ground state.", "The crystal's relaxation began in space group P-1 with 7 atoms in the primitive cell, and ended within 0.03 Å of the higher symmetry of space group C2/m.", "Another structure of this formula, one from Alexandria in space group R-3m, lies 34 meV per atom below the crystal."]}, "run_times": {"this_property": ["r²SCAN single point with band energies, 6 runs (7 atoms, 300 k-points): from 7 s (bands at 254 k-points) to 18 s (bands at 1,010 k-points) on 16 vCPUs (AMD EPYC), summing to 74 s.", "BoltzTraP2, band interpolation and Boltzmann transport, 3 runs (7 atoms, 6 bands): from 10 s (254 irreducible k-points) to 21 s (2,020 irreducible k-points) on 4 vCPUs (Intel Xeon), summing to 41 s.", "Together these used 22 vCPU-minutes."]}}